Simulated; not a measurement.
{"material": "amorphous Si₆₇Al₃₃ oxynitride with 39% N", "nominal_atomic_percent": {"Al": 13.01, "N": 23.62, "O": 36.94, "Si": 26.42}, "how_its_cells_were_made": "The learned potential PET-MAD-S 1.6 cooled 6 melts of about 100 atoms (starting temperature 3700 to 4200 K) at 82 to 91 K/ps, with its pressure corrected to DFT's, to 45% of their starting temperature, and then to 300 K in a few ps. VASP, in r²SCAN+rVV10 without spin, then relaxed each glass's atoms and volume at 0 K. Springs kept the hot anions from pairing. So fast a quench leaves more disorder than a real glass has, and the composition may really crystallise or unmix.", "cell": "Number 3 of 6. One cell's values scatter about the glass's.", "atoms_in_the_cell": {"Al": 13, "N": 23, "O": 37, "Si": 26}, "structure": {"method": "A learned potential's quench, last relaxed in r²SCAN+rVV10 by our DFT code.", "cubic_cell_side_angstrom": 10.481, "positions_angstrom": {"Al": [[7.17, 8.65, 7.24], [7.03, 6.29, 4.93], [0.17, 1.87, 2.48], [8.25, 0.84, 0.29], [9.13, 3.91, 5.98], [4.38, 4.79, 0.63], [9.79, 4.65, 0.72], [5.02, 4.64, 8.48], [9.38, 7.01, 5.4], [10.24, 5.09, 3.34], [0.27, 2.71, 8.94], [5.3, 2.01, 9.57], [7.38, 5.42, 9.79]], "N": [[9.68, 3.46, 2.32], [9.42, 3.63, 7.87], [0.63, 3.99, 10.22], [8.62, 6.2, 3.87], [5.81, 7.82, 8.08], [8.03, 4.25, 0.5], [2.7, 3.5, 6.16], [4.42, 1.89, 2.97], [5.54, 5.81, 10.04], [10.43, 0.51, 3.75], [9.82, 6.32, 1.56], [10.33, 8.39, 10.25], [9.97, 0.44, 1.27], [0.04, 4.05, 4.83], [4.45, 5.62, 7.05], [4.16, 9.78, 4.39], [2.03, 2.04, 8.58], [3.48, 4.54, 2.22], [6.18, 1.76, 4.89], [0.95, 8.83, 1.91], [3.77, 0.98, 6.17], [6.63, 3.75, 2.93], [8.93, 6.28, 9.07]], "O": [[8.74, 1.82, 5.43], [6.84, 4.1, 8.62], [7.29, 2.0, 7.35], [1.81, 2.64, 3.48], [0.21, 8.06, 5.08], [7.33, 1.83, 1.71], [0.85, 1.79, 5.9], [7.27, 7.3, 1.51], [3.3, 4.63, 9.68], [4.93, 4.15, 4.88], [8.91, 8.7, 2.91], [2.97, 5.76, 4.77], [7.4, 4.38, 5.45], [9.8, 10.18, 6.36], [9.58, 5.67, 6.49], [8.3, 8.97, 8.52], [4.13, 0.84, 9.94], [1.08, 5.54, 8.24], [9.26, 1.78, 9.47], [7.43, 9.84, 0.63], [6.98, 1.71, 9.69], [5.64, 7.19, 4.44], [1.7, 10.43, 10.12], [4.57, 2.86, 8.13], [3.67, 7.34, 2.84], [6.97, 10.08, 6.24], [7.79, 7.46, 6.05], [3.57, 7.36, 8.92], [1.73, 6.44, 0.29], [0.05, 8.01, 7.64], [3.73, 8.28, 6.37], [5.15, 3.07, 0.64], [5.23, 8.45, 0.31], [1.29, 5.91, 2.97], [5.82, 9.13, 2.67], [1.79, 9.75, 6.35], [2.36, 2.08, 1.07]], "Si": [[1.73, 5.17, 9.72], [6.5, 8.75, 1.26], [8.02, 3.43, 1.93], [4.78, 8.31, 3.62], [0.58, 7.36, 1.0], [3.75, 4.8, 5.77], [9.45, 7.94, 8.9], [3.16, 2.25, 7.28], [10.16, 9.72, 2.69], [2.87, 5.92, 3.16], [5.09, 7.44, 9.58], [4.64, 0.99, 4.56], [0.53, 9.76, 0.47], [2.59, 1.29, 10.04], [7.97, 2.72, 8.65], [4.32, 7.27, 7.44], [3.06, 2.86, 2.38], [3.33, 9.79, 5.91], [6.32, 3.46, 4.58], [10.11, 0.9, 5.34], [5.78, 2.49, 2.09], [1.37, 3.14, 5.12], [8.61, 7.15, 2.44], [9.92, 5.32, 8.05], [7.29, 1.13, 6.03], [0.41, 8.96, 6.4]]}}, "density": {"method": "The volume that VASP's r²SCAN+rVV10 gave after the learned potential's quench.", "known_error": "It was 4% from the measured density (root mean square) in 45 oxide glasses and dense films.", "g_per_cm3": 2.88}, "thermal_conductivity": {"method": "Calculated by the harmonic theory of Allen and Feldman, in r²SCAN+rVV10 without spin, by our plane-wave PAW DFT code. That relaxed the cell's atoms again at its volume, to 0.003 eV/Å, and found its force constants by perturbation theory, at 500 eV and Γ. They were interpolated to 4×4×4 wavevectors, with the long-ranged forces of the Born charges. A mode's diffusivity sums its couplings to the others by the heat flux, and we gave that sum's delta function a Gaussian's standard deviation of 1.6 meV, which is four spacings of the lower half of the modes. The modes have Bose–Einstein statistics, and the structure is frozen at every temperature. Anharmonicity, the long free paths of sound waves, any electrons' heat and a film's interfaces are left out.", "known_error": "It usually reads low, and it failed its check on films. For about 55 bulk oxide glasses at room temperature, it gave a median 0.8 of the measured value, and 0.65 to 1.1 for eight in ten. About a quarter of those were measured as diffusivities, which we multiplied by our own heat capacities. For 19 oxide and nitride films the median was 0.8 too, but that range was 0.5 to 1.6, and it predicted the changes between one laboratory's films no better than assuming none. In–Zn and In–Ga–Zn oxides read 0.45 to 0.75, and no oxide of Hf or Zr could be checked. Other temperatures are nearly unchecked, and the cold values can be much lower still, as Si₃N₄'s was at 100 K.", "at_300_k_w_per_m_k": 1.2, "along_x_y_and_z_at_300_k_w_per_m_k": [1.21, 1.17, 1.23], "by_temperature_w_per_m_k": {"100 K": 0.476, "150 K": 0.741, "200 K": 0.942, "250 K": 1.09, "300 K": 1.2, "400 K": 1.35, "500 K": 1.45, "600 K": 1.5}}, "dielectric_response": {"method": "Perturbation theory in r²SCAN+rVV10 by our DFT code, on a shifted 2×2×2 mesh, with the ions' part from the harmonic modes at Γ. One soft mode can dominate that part in a cell.", "known_error": "These weren't themselves checked against measurements. In 356 oxide cells both constants were a median 2% above those of a method in VASP, whose static constant erred by about 25% against measured oxides. That one was 1.6 to 1.8 times too high for five of nine films with much La or Zr, and only 0.4 to 0.6 of the four highest measured constants, those of Nb₂O₅, SrTa₂O₆, LaLuO₃ and a bismuth borate.", "electronic_dielectric_constant": 3.1, "static_dielectric_constant": 7.19, "mean_born_charges_e": {"Al": 2.76, "N": -2.18, "O": -1.87, "Si": 3.21}}, "run_times": ["r²SCAN+rVV10 relaxation, perturbation theory with a field and Allen–Feldman sums in our DFT code (99 atoms): 290 s on 16 vCPUs (AMD EPYC)."]}